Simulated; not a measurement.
{"formula": "Ni2Ru2Rh", "space_group": "C2/m", "property": "relaxed structure and formation energy", "method": {"name": "r²SCAN", "program": "dft", "known_error": "On alloys and other crystals with few anions or none in our tests, it missed measured formation enthalpies by 0.05 eV per atom and volumes by 1.5% on average. Its competing phases and elements may have used any of our builds. Put on one zero, their energies agreed within 0.13 meV per atom in nine of ten, but about one magnetic run in fifty ended in another state."}, "notes": ["A learned potential took the relaxation's first steps, and DFT finished it. No distortion of lower symmetry was looked for, except any that an order of spins or orbitals brings, so the crystal may be unstable against one.", "The hull is built from a list of measured and predicted phases of these elements, in the same method. Most of those were relaxed by a learned potential and then loosely by DFT, which in a few left the potential's cell as it was.", "In our tests the cohesive energies of 22 transition metals missed by 0.4 eV per atom on average, and a compound carries its elements' errors in proportion.", "The states at the Fermi level are averaged over about 0.1 eV.", "A label such as Ni1 counts that element's sites, in the structure's order.", "The formation energy is relative to ferromagnetic fcc Ni, hcp Ru and fcc Rh.", "Our list of phases has no other structure of this formula, so none was compared."], "values": {"formation_energy_eV_per_atom": 0.083, "energy_above_hull_meV_per_atom": 88, "cohesive_energy_eV_per_atom": 5.39, "band_gap_eV": 0.0, "states_at_fermi_level_per_eV_per_atom": 1.06, "unenhanced_sommerfeld_coefficient_mJ_per_K2_per_mol_of_atoms": 2.49, "density_g_per_cm3": 11.34, "volume_Å3_per_atom": 12.38, "magnetic_order": "none", "dimensions_of_bonding": 3, "is_polar": false, "nearest_neighbours_Å": {"Ni–Ni": 2.53, "Ni–Ru": 2.54, "Ru–Ru": 2.54, "Ni–Rh": 2.57}, "neighbours": {"Ni1": "7 Ru (4 at 2.58, 2 at 2.60 and 1 at 2.63 Å), 3 Rh (1 at 2.58 and 2 at 2.61 Å) and 2 Ni at 2.62 and 2.67 Å [cuboctahedron]", "Ni2": "4 Ni (1 at 2.53 and 3 at 2.62 Å), 5 Ru (2 at 2.54, 2 at 2.58 and 1 at 2.60 Å) and 3 Rh (2 at 2.57 and 1 at 2.58 Å) [cuboctahedron]", "Ru1": "4 Ru (1 at 2.54, 2 at 2.59 and 1 at 2.69 Å), 5 Ni (2 at 2.58, 2 at 2.60 and 1 at 2.63 Å) and 3 Rh at 2.64 Å [cuboctahedron]", "Ru2": "7 Ni (2 at 2.54, 4 at 2.58 and 1 at 2.60 Å), 2 Ru at 2.57 and 2.69 Å and 3 Rh (1 at 2.58 and 2 at 2.60 Å) [cuboctahedron]", "Rh": "6 Ni (2 at 2.57, 2 at 2.58 and 2 at 2.61 Å) and 6 Ru (1 at 2.58, 2 at 2.60 and 3 at 2.64 Å) [cuboctahedron]"}, "shortest_distances_of_other_pairs_Å": {"Rh–Rh": 3.64}, "lowest_mixture_of_other_formulas": [{"formula": "Ru2Rh", "space_group": "Cmcm", "share_of_atoms": 0.6, "formation_energy_eV_per_atom": -0.008, "structure_is_from": "Alexandria"}, {"formula": "Ni", "share_of_atoms": 0.4}], "energy_above_that_mixture_meV_per_atom": 88}, "structure": {"cell": {"a": 8.228, "b": 3.642, "c": 8.263, "beta": 91.28}, "sites": [["Ni", "4i", 0.0478, 0, 0.3469], ["Ni", "4i", 0.1472, 0, 0.0474], ["Ru", "4i", 0.3513, 0, 0.4543], ["Ru", "4i", 0.45, 0, 0.1461], ["Rh", "4i", 0.2507, 0, 0.7549]], "relaxed_in": "r²SCAN", "before_relaxation": {"source": "a calculated one from the Alexandria database", "space_group": "C2/m", "cell": {"a": 8.316, "b": 3.689, "c": 8.364, "beta": 91.1}, "sites": [["Ni", "4i", 0.0477, 0, 0.3473], ["Ni", "4i", 0.1474, 0, 0.0474], ["Ru", "4i", 0.3511, 0, 0.4541], ["Ru", "4i", 0.4502, 0, 0.1462], ["Rh", "4i", 0.2505, 0, 0.7546]]}}, "notes_on_the_results": {"notes": ["No lower state came from starting with parallel or opposed spins."]}, "run_times": {"relaxation_and_ground_state": ["The learned potential PET-OMat, first guess at the structure, which DFT may not use (10 atoms): 9 s on 4 vCPUs (AMD EPYC).", "r²SCAN single point, 4 runs (10 atoms): from 17 s (288 k-points, light settings) to 24 s (80 k-points, spin-polarised) on 4 vCPUs (Intel Xeon), summing to 79 s.", "r²SCAN single point, 18 runs: from 7 s (10 atoms, 288 k-points, spin-polarised, light settings) to 1.8 min (20 atoms, 144 k-points, spin-polarised, light settings) on 16 vCPUs, summing to 8.5 min.", "r²SCAN relaxation, 2 runs (10 atoms): 15 s (320 k-points, 6 steps) and 35 s (800 k-points, 4 steps) on 16 vCPUs.", "r²SCAN single point with band energies (10 atoms, 384 k-points, bands at 482 k-points): 18 s on 16 vCPUs (Intel Xeon).", "Together these used 2.7 vCPU-hours."]}}